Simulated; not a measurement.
{"formula": "ZnScGaO4", "space_group": "Imma", "property": "band gap", "method": {"name": "HSE06, without phonons or spin–orbit coupling, but for the values that name the coupling", "program": "dft", "known_error": "In our tests on crystals other than halides to which it gave 4 to 6 eV, HSE06 missed 14 measured band gaps by 0.4 eV on average, nearly always too narrow, and 28 edges of absorption by as much, either way."}, "notes": ["HSE06's band edges were sought on its k-mesh, at points where the ground state's bands lie at or near their edges, and where its own levels pointed to a narrower gap. So a place that symmetry doesn't fix is usually taken from those bands, and is only rough.", "Coordinates of k are in the reciprocal axes of the conventional cell."], "values": {"band_gap_eV": 4.49, "gap_type": "indirect", "valence_top_at": "near k = (0, 0.3, 0)", "conduction_bottom_at": "Γ", "least_direct_gap_eV": 4.56, "least_direct_gap_at": "Γ", "band_gap_with_spin_orbit_eV": 4.49}, "structure": {"cell": {"a": 5.967, "b": 6.118, "c": 8.51}, "sites": [["Zn", "4e", 0, 0.25, 0.6225], ["Sc", "4a", 0, 0, 0], ["Ga", "4c", 0.25, 0.25, 0.25], ["O", "8h", 0, 0.0276, 0.2472], ["O", "8i", 0.2352, 0.25, 0.0148]], "relaxed_in": "r²SCAN", "starting_structure": "a calculated one from the Alexandria database"}, "ground_state": {"method": "r²SCAN", "program": "dft", "energy_above_hull_meV_per_atom": 54, "band_gap_eV": 3.35, "magnetic_order": "none"}, "notes_on_the_results": {"notes": ["Spin–orbit coupling doesn't change the gap in r²SCAN on this structure, and so is taken not to change HSE06's."]}, "run_times": {"this_property": ["HSE06 single point with band energies (14 atoms, 45 k-points, bands at 5 k-points): 14 s on 16 vCPUs (Intel Xeon).", "r²SCAN+SOC single point with band energies (14 atoms, 4×4×4 k-mesh, with a search for the band edges over many further k-points): 10 s on 16 vCPUs (AMD EPYC).", "Together these used 6.4 vCPU-minutes.", "Of these, the runs added for a study of the band edges with spin–orbit coupling (methods run: r²SCAN+SOC) used 2.7 vCPU-minutes.", "A calculation may also rest on runs that weren't added for it."]}}